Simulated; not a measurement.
{"material": "amorphous SiO₂/largely crystalline HfO₂ with an oxide layer of 75% Cs and 25% Ga", "family": "dipole layers between amorphous silica and largely crystalline hafnia", "design": {"dopant": "Ga", "codopant": "Cs", "share": 75}, "added_cations_1e14_per_cm2": {"Cs": 5.44, "Ga": 1.81}, "method": "Learned potentials made this structure. NEP89 quenched the two films, and PET-MAD relaxed them, and then, with every mass set to 25 u, melted the middle of the stack at 5000 K, held it at 3200 K for 4.5 ps, cooled it to 1400 K in 9 ps and then to 100 K, and relaxed it. r²SCAN at 500 eV (PAW, Γ point, dipole correction) then relaxed it for up to 12 steps, towards 0.12 eV/Å. Atoms tagged 0 stayed where the potentials put them, and those tagged 2 moved as one body. The undoped stacks' and crystalline oxides' values were calculated beforehand in the DFT code, with the same PAW files. A threshold shift is the vacuum step of a blank, which is the same stack with a layer of HfO₂, less this stack's.", "check_against_measurements": "This method missed its check: for six elements, differences between mean shifts were 0.32 V off, where 0.25 was allowed and predicting no change gives 0.44. That supports a large change's direction, and not its size. The other quantities are unchecked. No measured shift was compared for Cs. No measured shift was compared for Ga.", "limits": "There is no silicon channel, gate metal or fixed charge, and the layer was put at the interface by hand. The potentials have no explicit long-range electrostatics. PET-MAD's energies favour large dipoles more than r²SCAN's do, so it probably exaggerates differences between layers. The slab's free faces can set its gap. The melt's height is fixed by an assumed volume for each oxide, which the added thickness mostly repeats.", "note": "This is one small glass. Its step scatters from glass to glass by 0.6 to 1.2 V, depending on the layer, so only the mean of many is a prediction. A state's shares are as the DFT code divides it among the atoms, and another division would give other shares.", "zero_of_the_shifts": "The blank only adds HfO₂ to HfO₂, which should shift nothing, yet its vacuum step lies 0.26 ± 0.05 V from that of the stack with no layer, for an unknown cause. So the zero of these shifts is unsure by about that much, and those from the blank were mostly more negative than the measured ones.", "threshold_shift_of_all_cells_V": {"mean": -1.679, "standard_error": 0.126, "cells": 123, "mean_from_the_stack_with_no_layer": -1.419}, "r2SCAN": {"vacuum_step_hafnia_less_silica_eV": -0.511, "slab_gap_eV": 3.875, "highest_filled_state_shares": {"Si": 0.06, "O": 0.93, "Hf": 0.0, "Ga": 0.0, "Cs": 0.0}, "lowest_empty_state_shares": {"Si": 0.12, "O": 0.56, "Hf": 0.04, "Ga": 0.03, "Cs": 0.26}, "threshold_shift_V": -0.73, "largest_force_left_eV_per_angstrom": 0.078, "dopants": {"Cs": {"effective_coordination_number": 5.81, "oxygen_bond_angstrom": 3.101, "share_of_its_oxygens_on_Si": 0.67, "share_of_its_oxygens_on_Hf": 0.44}, "Ga": {"effective_coordination_number": 3.89, "oxygen_bond_angstrom": 1.857, "share_of_its_oxygens_on_Si": 0.14, "share_of_its_oxygens_on_Hf": 0.86}}, "Si_O_Si_bridges": 45, "oxygens_on_one_Si": 6, "O_O_bonds": 0}, "structure_from_the_learned_potentials": {"cell_angstrom": [10.5, 10.5, 30.0], "elements": "Si Si O O O O Si Si O Si Si Si O O Si O O O O O Si Si Si O Si Si O O Si Si O Si O O O O O Si Si O O O O O O O O O O O Si O Si O O O Si O O O Si O O O O O O O O Si Si O O O O O Hf Hf Hf O O O Hf O O O O O Hf O Hf O Hf O O O O Hf O O Hf O Hf Hf Hf O O Hf Hf O Hf O O O O O Hf O O O O O Hf Hf Hf O Hf O Hf O O O O O O Hf O O O O O Hf O Hf Ga Cs Cs O O Cs O Cs O O Ga Cs Cs O", "tags": "11101110100010000010101010011111000100001110011001001010010111100110010111211111121212222121212112221222111211222212111221212112221111222222112111111111111111", "positions_angstrom": [[3.078, 0.595, 14.255], [6.222, 2.63, 11.978], [1.7, 5.526, 9.523], [2.651, 1.291, 7.238], [1.631, 0.098, 14.615], [8.282, 9.753, 11.568], [4.37, 8.691, 12.454], [8.625, 1.405, 6.129], [8.246, 7.446, 12.724], [2.862, 2.906, 7.169], [1.826, 6.92, 8.521], [10.411, 3.842, 6.079], [4.082, 7.259, 13.25], [6.499, 3.457, 7.402], [7.624, 4.631, 7.446], [4.256, 3.054, 6.247], [7.015, 5.874, 6.622], [8.949, 10.359, 5.706], [5.995, 8.806, 12.343], [7.37, 8.236, 5.58], [7.887, 0.36, 10.409], [3.783, 0.12, 7.276], [1.891, 3.872, 9.618], [3.461, 9.398, 6.244], [7.416, 8.399, 11.708], [7.291, 8.768, 8.787], [8.755, 1.414, 7.772], [8.245, 5.168, 14.204], [9.666, 2.045, 9.077], [7.98, 4.283, 10.425], [0.638, 2.827, 9.118], [4.848, 5.785, 13.398], [2.096, 7.242, 5.375], [6.136, 8.044, 7.896], [7.091, 1.838, 5.642], [5.332, 5.479, 14.884], [9.135, 4.276, 6.992], [0.604, 6.722, 5.863], [6.324, 7.329, 6.433], [3.176, 3.6, 8.627], [2.862, 2.122, 13.48], [9.427, 0.693, 9.966], [6.547, 3.828, 10.944], [7.843, 4.937, 9.01], [9.776, 2.42, 5.497], [7.359, 7.894, 10.163], [1.7, 8.246, 9.413], [1.421, 3.504, 6.662], [3.222, 7.095, 7.698], [8.907, 3.02, 10.126], [3.409, 7.758, 6.22], [8.639, 8.682, 7.827], [7.82, 5.847, 12.841], [4.869, 7.239, 5.711], [3.716, 8.596, 10.992], [10.0, 7.893, 5.598], [8.78, 8.806, 6.179], [1.895, 0.054, 10.72], [7.026, 10.352, 9.034], [8.649, 5.212, 11.569], [3.385, 3.14, 12.32], [3.803, 4.638, 12.856], [3.882, 9.976, 13.287], [5.224, 0.85, 7.051], [3.758, 9.966, 8.737], [2.225, 3.459, 11.173], [4.649, 2.368, 11.695], [0.204, 5.249, 5.242], [0.657, 6.54, 7.48], [2.74, 9.495, 9.964], [5.748, 2.313, 6.53], [7.017, 1.355, 11.319], [3.008, 2.535, 17.702], [5.938, 2.471, 21.017], [7.849, 2.457, 24.753], [9.562, 7.115, 18.474], [10.22, 7.694, 20.39], [5.02, 4.372, 20.66], [5.493, 7.726, 20.566], [0.784, 0.697, 19.09], [0.808, 4.222, 19.033], [2.599, 5.962, 24.746], [2.335, 9.684, 19.511], [10.29, 2.46, 24.695], [0.53, 2.497, 21.048], [7.851, 5.956, 24.748], [2.592, 9.461, 24.75], [10.244, 7.713, 22.739], [8.995, 7.709, 24.325], [1.588, 7.755, 19.18], [6.408, 9.457, 23.225], [8.401, 1.437, 19.56], [8.996, 0.706, 24.327], [0.972, 5.887, 21.049], [7.522, 4.204, 22.936], [3.108, 5.413, 17.576], [8.947, 6.128, 20.717], [3.742, 0.708, 24.326], [4.994, 0.707, 22.741], [7.524, 0.705, 22.939], [1.921, 2.442, 19.476], [4.995, 7.706, 22.739], [3.742, 7.71, 24.322], [3.745, 4.209, 24.327], [7.925, 6.083, 18.724], [6.348, 9.55, 21.139], [2.989, 10.083, 17.695], [1.159, 5.962, 23.219], [7.219, 2.594, 18.426], [6.309, 5.874, 21.144], [6.409, 5.956, 23.224], [7.523, 7.708, 22.937], [4.994, 4.208, 22.742], [10.246, 0.708, 22.74], [0.988, 9.478, 21.112], [10.291, 5.961, 24.692], [2.292, 5.804, 19.372], [5.361, 3.159, 16.366], [4.146, 9.179, 20.094], [2.272, 7.713, 22.931], [2.274, 0.712, 22.934], [4.0, 6.306, 20.235], [6.408, 2.454, 23.226], [6.872, 4.137, 15.47], [1.156, 9.462, 23.22], [7.942, 2.647, 16.594], [5.188, 0.603, 20.499], [10.287, 9.462, 24.695], [1.159, 2.461, 23.222], [2.597, 2.461, 24.751], [7.46, 5.376, 16.922], [9.064, 9.27, 20.291], [8.413, 4.083, 19.298], [6.497, 7.453, 18.914], [5.033, 9.457, 24.693], [8.996, 4.206, 24.323], [5.039, 2.457, 24.699], [5.041, 5.961, 24.698], [7.844, 9.458, 24.758], [2.273, 4.21, 22.936], [5.659, 4.059, 18.795], [9.99, 4.396, 20.61], [10.245, 4.207, 22.737], [9.856, 0.525, 20.559], [4.039, 1.027, 17.243], [0.159, 9.315, 16.631], [6.939, 0.318, 14.7], [3.218, 1.061, 20.243], [3.12, 3.925, 20.198], [0.887, 7.277, 12.148], [5.568, 1.09, 18.48], [0.153, 1.359, 12.498], [6.622, 2.921, 13.503], [4.194, 0.765, 15.44], [4.23, 3.994, 17.473], [0.274, 4.021, 16.112], [4.694, 7.808, 16.599], [6.217, 5.914, 12.503]]}, "structure_after_r2SCAN": {"cell_angstrom": [10.5, 10.5, 30.0], "elements": "Si Si O O O O Si Si O Si Si Si O O Si O O O O O Si Si Si O Si Si O O Si Si O Si O O O O O Si Si O O O O O O O O O O O Si O Si O O O Si O O O Si O O O O O O O O Si Si O O O O O Hf Hf Hf O O O Hf O O O O O Hf O Hf O Hf O O O O Hf O O Hf O Hf Hf Hf O O Hf Hf O Hf O O O O O Hf O O O O O Hf Hf Hf O Hf O Hf O O O O O O Hf O O O O O Hf O Hf Ga Cs Cs O O Cs O Cs O O Ga Cs Cs O", "tags": "11101110100010000010101010011111000100001110011001001010010111100110010111211111121212222121212112221222111211222212111221212112221111222222112111111111111111", "positions_angstrom": [[2.755, 0.468, 14.04], [6.051, 2.568, 11.884], [1.702, 5.526, 9.489], [2.651, 1.291, 7.238], [1.286, -0.082, 14.219], [8.195, 9.718, 11.599], [4.229, 8.628, 12.335], [8.625, 1.405, 6.129], [8.057, 7.382, 12.735], [2.862, 2.906, 7.169], [1.826, 6.92, 8.521], [10.411, 3.842, 6.079], [3.853, 7.201, 13.065], [6.499, 3.457, 7.402], [7.624, 4.631, 7.446], [4.256, 3.054, 6.247], [7.015, 5.874, 6.622], [8.949, 10.359, 5.706], [5.856, 8.775, 12.293], [7.37, 8.236, 5.58], [7.851, 0.343, 10.433], [3.783, 0.12, 7.276], [1.835, 3.876, 9.56], [3.461, 9.398, 6.244], [7.296, 8.373, 11.704], [7.291, 8.768, 8.787], [8.755, 1.414, 7.772], [7.87, 5.108, 14.212], [9.626, 2.025, 9.092], [7.863, 4.233, 10.409], [0.566, 2.844, 9.047], [4.615, 5.742, 13.24], [2.096, 7.242, 5.375], [6.136, 8.044, 7.896], [7.091, 1.838, 5.642], [5.004, 5.525, 14.758], [9.135, 4.276, 6.992], [0.604, 6.722, 5.863], [6.324, 7.329, 6.433], [3.176, 3.6, 8.627], [2.661, 2.007, 13.323], [9.401, 0.683, 10.017], [6.406, 3.747, 10.831], [7.843, 4.937, 9.01], [9.776, 2.42, 5.497], [7.327, 7.883, 10.154], [1.633, 8.293, 9.322], [1.421, 3.504, 6.662], [3.222, 7.095, 7.698], [8.825, 2.989, 10.118], [3.409, 7.758, 6.22], [8.639, 8.682, 7.827], [7.582, 5.791, 12.824], [4.869, 7.239, 5.711], [3.647, 8.561, 10.858], [10.0, 7.893, 5.598], [8.78, 8.806, 6.179], [1.838, 0.057, 10.675], [7.026, 10.352, 9.034], [8.468, 5.115, 11.617], [3.239, 3.027, 12.198], [3.668, 4.52, 12.717], [3.702, 9.892, 13.172], [5.224, 0.85, 7.051], [3.758, 9.966, 8.737], [2.08, 3.38, 11.088], [4.498, 2.254, 11.556], [0.204, 5.249, 5.242], [0.657, 6.54, 7.48], [2.682, 9.51, 9.899], [5.748, 2.313, 6.53], [6.949, 1.321, 11.32], [2.349, 2.491, 17.499], [5.22, 2.438, 20.81], [7.112, 2.423, 24.548], [8.826, 7.085, 18.298], [9.523, 7.663, 20.184], [4.291, 4.341, 20.459], [4.763, 7.7, 20.357], [0.062, 0.662, 18.874], [0.097, 4.183, 18.839], [1.862, 5.928, 24.542], [1.614, 9.644, 19.297], [9.553, 2.426, 24.491], [-0.158, 2.458, 20.846], [7.114, 5.922, 24.543], [1.855, 9.427, 24.546], [9.507, 7.679, 22.534], [8.258, 7.675, 24.121], [0.887, 7.713, 18.953], [5.671, 9.423, 23.021], [7.684, 1.382, 19.446], [8.259, 0.672, 24.123], [0.272, 5.858, 20.845], [6.784, 4.17, 22.732], [2.42, 5.366, 17.382], [8.259, 6.1, 20.551], [3.005, 0.674, 24.121], [4.257, 0.673, 22.536], [6.786, 0.671, 22.735], [1.206, 2.404, 19.244], [4.258, 7.672, 22.534], [3.005, 7.676, 24.118], [3.008, 4.175, 24.123], [7.193, 6.053, 18.65], [5.61, 9.51, 20.939], [2.239, 10.058, 17.473], [0.422, 5.928, 23.015], [6.532, 2.549, 18.336], [5.609, 5.843, 20.91], [5.672, 5.922, 23.02], [6.785, 7.674, 22.733], [4.257, 4.173, 22.538], [9.509, 0.674, 22.535], [0.284, 9.44, 20.902], [9.554, 5.927, 24.488], [1.594, 5.761, 19.181], [4.705, 3.196, 16.099], [3.426, 9.145, 19.86], [1.535, 7.678, 22.727], [1.536, 0.677, 22.73], [3.28, 6.264, 20.061], [5.67, 2.42, 23.021], [6.363, 4.052, 15.379], [0.419, 9.428, 23.016], [7.294, 2.53, 16.525], [4.447, 0.565, 20.324], [9.549, 9.428, 24.491], [0.422, 2.426, 23.018], [1.86, 2.427, 24.547], [6.928, 5.249, 16.855], [8.357, 9.232, 20.112], [7.684, 4.029, 19.217], [5.748, 7.426, 18.692], [4.296, 9.423, 24.489], [8.258, 4.171, 24.119], [4.302, 2.423, 24.495], [4.304, 5.927, 24.494], [7.107, 9.423, 24.554], [1.536, 4.176, 22.732], [4.942, 4.023, 18.6], [9.298, 4.347, 20.433], [9.508, 4.172, 22.533], [9.164, 0.475, 20.378], [3.368, 0.962, 17.099], [-0.473, 9.392, 16.372], [6.464, 0.241, 14.782], [2.486, 1.019, 20.031], [2.4, 3.882, 19.991], [0.576, 8.274, 12.185], [4.867, 1.052, 18.321], [-0.197, 1.799, 12.641], [6.345, 2.873, 13.428], [3.709, 0.618, 15.348], [3.562, 3.955, 17.245], [-0.485, 4.593, 16.086], [3.962, 7.788, 16.375], [6.008, 5.874, 12.38]]}, "run_times": ["melt and quench of 2 cells with the learned potential PET-MAD, 64 runs (158 atoms): 3,193 to 6,081 s each on 4 vCPUs (AMD EPYC).", "r²SCAN relaxation, 125 runs (158 atoms): 126 to 1,366 s each on 16 vCPUs (AMD EPYC, Intel Xeon).", "HSE06 single point, 4 runs (158 atoms): 643 to 978 s each on 16 vCPUs (AMD EPYC, Intel Xeon)."]}